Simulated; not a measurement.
{"material": "Bi(0001) on B-ended TiB₂(0001) (aluminium diboride structure)", "family": "metal films on borides", "design": {"metal": "Bi(0001)", "substrate": "TiB2(0001):B"}, "interface": "Bi(0001) on B-ended TiB₂(0001) (aluminium diboride structure)", "metal_structure": "α-arsenic", "model": "A clean film on a clean face, at 0 K. It is strained to a common cell with at least six of its atoms to a layer, and never to a smaller one or a multiple of that, even where the two lattices match, so it usually meets the face at many different sites. The work of adhesion is the work to part them, or twice the metal's surface energy if that is less. The contact angle follows from it by the Young–Dupré equation.", "method": "r²SCAN+rVV10 with PAW at 450 eV, in the DFT code. The learned potential PET-MAD searched for the face's reconstruction and the film's placing, and DFT relaxed the lowest that it found, with the ceramic's lower half held and the film's outer layers rigid. There is no dipole correction. Each material's crystal and surface energy, and an insulator's band edges, were calculated once beforehand, and aren't among this design's timed runs.", "check_against_measurements": {"summary": "The work of adhesion was compared with published wetting, mostly read at second hand (Samsonov 1973, Passerone 2006 and 2007, and others). Nearly all is of liquid drops, whose works were divided by 0.78, the median ratio of the liquids' measured tensions to the calculated surface energies. On 18 pairs, changes were 1.21 J/m² off, against 1.36 for predicting none. All 18 were calculated to wet fully, though 13 were measured at over 90°, perhaps on oxidised faces. Each value is then twice the metal's surface energy, whatever the substrate. With one disputed pair, Cu on TiB₂, the method is no better than predicting no change. The height is unchecked. Those pairs are all on TiB₂, ZrB₂ and HfB₂, so the other borides are unchecked, as are films of Sb, Bi and compounds.", "properties": {"work of adhesion": {"bar": "missed, with an error in a change of 1.21 J/m² where at most 0.45 was allowed, and 55% of signs right where 80% were needed", "least_change_taken_as_resolved": "1.3 J/m²"}}}, "warnings": ["There is no spin–orbit coupling, which weakens the bonds of metallic bismuth, and lowers the conduction edge of a compound of lead or bismuth."], "work_of_adhesion_J_per_m2": 0.62, "work_to_part_J_per_m2": 1.34, "work_to_part_before_sides_relax_J_per_m2": 1.42, "work_to_part_by_PET_MAD_J_per_m2": 0.54, "given_back_as_sides_relax_J_per_m2": {"film": 0.04, "ceramic": 0.04}, "contact_angle_degrees": 0, "metal_surface_energy_J_per_m2": 0.31, "ceramic_surface_energy_mean_of_both_faces_J_per_m2": 4.68, "first_layer_above_highest_ceramic_atom_angstrom": 2.33, "first_layer_to_nearest_ceramic_atom": {"Bi–Ti": {"least_angstrom": 3.75, "mean_angstrom": 4.07, "film_atoms": 7, "film_atoms_near_the_least": 3, "near_means_within_angstrom": 0.35}, "Bi–B": {"least_angstrom": 2.46, "mean_angstrom": 2.52, "film_atoms": 7, "film_atoms_near_the_least": 7, "near_means_within_angstrom": 0.35}}, "in_the_top_angstrom_of_a_cell_of_the_bare_face": "2 B", "area_angstrom2": 126.6, "film_principal_strains": [0.0109, 0.0108], "angle_as_laid_between_film_shortest_in_plane_bond_and_face_shortest_repeat_degrees": 19.1, "k_mesh": [3, 3, 1], "crystals": ["Bi is indexed in R-3m, with a = 4.521 Å, c = 12.034 Å, as DFT relaxed it. It started from the Crystallography Open Database's entry 9009658, which PET-MAD relaxed first."], "structure_relaxed_by_PET_MAD": {"cell_angstrom": [[12.09, 0.0, 0.0], [-6.045, 10.47, 0.0], [0.0, 0.0, 30.955]], "elements": ["Ti", "Ti", "Ti", "Ti", "Ti", "Ti", "Ti", "Ti", "Ti", "Ti", "Ti", "Ti", "Ti", "Ti", "Ti", "Ti", "B", "B", "B", "B", "B", "B", "B", "B", "B", "B", "B", "B", "B", "B", "B", "B", "B", "B", "B", "B", "B", "B", "B", "B", "B", "B", "B", "B", "B", "B", "B", "B", "Ti", "Ti", "Ti", "Ti", "Ti", "Ti", "Ti", "Ti", "Ti", "Ti", "Ti", "Ti", "Ti", "Ti", "Ti", "Ti", "B", "B", "B", "B", "B", "B", "B", "B", "B", "B", "B", "B", "B", "B", "B", "B", "B", "B", "B", "B", "B", "B", "B", "B", "B", "B", "B", "B", "B", "B", "B", "B", "Ti", "Ti", "Ti", "Ti", "Ti", "Ti", "Ti", "Ti", "Ti", "Ti", "Ti", "Ti", "Ti", "Ti", "Ti", "Ti", "B", "B", "B", "B", "B", "B", "B", "B", "B", "B", "B", "B", "B", "B", "B", "B", "B", "B", "B", "B", "B", "B", "B", "B", "B", "B", "B", "B", "B", "B", "B", "B", "Bi", "Bi", "Bi", "Bi", "Bi", "Bi", "Bi", "Bi", "Bi", "Bi", "Bi", "Bi", "Bi", "Bi", "Bi", "Bi", "Bi", "Bi", "Bi", "Bi", "Bi", "Bi", "Bi", "Bi", "Bi", "Bi", "Bi", "Bi", "Bi", "Bi", "Bi", "Bi", "Bi", "Bi", "Bi", "Bi", "Bi", "Bi", "Bi", "Bi", "Bi", "Bi"], "positions_angstrom": [[0.0, 0.0, 5.5], [-1.511, 2.618, 5.5], [-3.022, 5.235, 5.5], [-4.534, 7.853, 5.5], [3.023, 0.0, 5.5], [1.512, 2.618, 5.5], [0.0, 5.235, 5.5], [-1.511, 7.853, 5.5], [6.045, 0.0, 5.5], [4.534, 2.618, 5.5], [3.023, 5.235, 5.5], [1.512, 7.853, 5.5], [9.068, 0.0, 5.5], [7.557, 2.618, 5.5], [6.045, 5.235, 5.5], [4.534, 7.853, 5.5], [0.0, 1.745, 7.03], [-1.511, 4.363, 7.03], [-3.022, 6.98, 7.03], [-4.534, 9.598, 7.03], [3.023, 1.745, 7.03], [1.511, 4.363, 7.03], [0.0, 6.98, 7.03], [-1.511, 9.598, 7.03], [6.045, 1.745, 7.03], [4.534, 4.363, 7.03], [3.023, 6.98, 7.03], [1.511, 9.598, 7.03], [9.068, 1.745, 7.03], [7.556, 4.363, 7.03], [6.045, 6.98, 7.03], [4.534, 9.598, 7.03], [1.511, 0.873, 7.03], [0.0, 3.49, 7.03], [-1.511, 6.108, 7.03], [-3.022, 8.725, 7.03], [4.534, 0.873, 7.03], [3.023, 3.49, 7.03], [1.511, 6.108, 7.03], [0.0, 8.725, 7.03], [7.556, 0.873, 7.03], [6.045, 3.49, 7.03], [4.534, 6.108, 7.03], [3.023, 8.725, 7.03], [10.579, 0.873, 7.03], [9.068, 3.49, 7.03], [7.556, 6.108, 7.03], [6.045, 8.725, 7.03], [0.0, 0.0, 8.648], [-1.511, 2.618, 8.648], [-3.022, 5.235, 8.648], [-4.534, 7.853, 8.648], [3.022, 0.0, 8.648], [1.511, 2.618, 8.648], [0.0, 5.235, 8.648], [-1.511, 7.853, 8.648], [6.045, 0.0, 8.648], [4.534, 2.618, 8.648], [3.022, 5.235, 8.648], [1.511, 7.853, 8.648], [9.068, 0.0, 8.648], [7.556, 2.618, 8.648], [6.045, 5.235, 8.648], [4.534, 7.853, 8.648], [-0.0, 1.745, 10.256], [-1.511, 4.362, 10.264], [-3.019, 6.979, 10.256], [-4.534, 9.6, 10.256], [3.024, 1.744, 10.264], [1.512, 4.362, 10.255], [0.001, 6.98, 10.256], [-1.511, 9.599, 10.259], [6.045, 1.745, 10.255], [4.535, 4.362, 10.256], [3.024, 6.98, 10.265], [1.512, 9.596, 10.256], [9.069, 1.746, 10.256], [7.559, 4.362, 10.258], [6.044, 6.978, 10.256], [4.534, 9.596, 10.258], [1.511, 0.872, 10.258], [0.0, 3.49, 10.255], [-1.51, 6.109, 10.258], [-3.02, 8.728, 10.255], [4.533, 0.874, 10.257], [3.023, 3.49, 10.255], [1.512, 6.108, 10.255], [0.001, 8.724, 10.262], [7.557, 0.873, 10.255], [6.044, 3.49, 10.262], [4.535, 6.107, 10.256], [3.023, 8.724, 10.257], [10.58, 0.874, 10.262], [9.069, 3.491, 10.257], [7.558, 6.105, 10.255], [6.043, 8.726, 10.256], [-0.007, -0.005, 11.907], [-1.508, 2.618, 11.915], [-3.013, 5.241, 11.914], [-4.533, 7.852, 11.869], [3.014, 0.004, 11.914], [1.519, 2.61, 11.9], [-0.009, 5.232, 11.9], [-1.51, 7.862, 11.908], [6.046, -0.011, 11.899], [4.531, 2.619, 11.914], [3.025, 5.244, 11.9], [1.513, 7.848, 11.916], [9.077, 0.004, 11.897], [7.548, 2.621, 11.899], [6.055, 5.23, 11.905], [4.536, 7.842, 11.913], [0.005, 1.749, 13.402], [-1.506, 4.354, 13.45], [-3.017, 6.985, 13.419], [-4.539, 9.601, 13.419], [3.028, 1.754, 13.447], [1.512, 4.363, 13.404], [0.002, 6.974, 13.403], [-1.52, 9.606, 13.427], [6.048, 1.729, 13.393], [4.529, 4.366, 13.4], [3.018, 6.979, 13.45], [1.525, 9.608, 13.394], [9.053, 1.751, 13.394], [7.568, 4.366, 13.422], [6.047, 6.973, 13.417], [4.532, 9.586, 13.426], [1.496, 0.869, 13.425], [0.017, 3.484, 13.391], [-1.505, 6.123, 13.419], [-3.021, 8.727, 13.415], [4.542, 0.871, 13.409], [3.021, 3.507, 13.392], [1.498, 6.096, 13.393], [0.01, 8.722, 13.436], [7.557, 0.872, 13.394], [6.038, 3.485, 13.437], [4.546, 6.095, 13.414], [3.022, 8.734, 13.407], [10.579, 0.88, 13.436], [9.061, 3.483, 13.408], [7.559, 6.107, 13.417], [6.043, 8.725, 13.415], [-0.328, 9.333, 15.845], [2.422, 1.778, 15.863], [3.22, 6.518, 15.876], [10.172, 0.361, 15.842], [6.647, 3.461, 15.846], [7.528, 7.867, 15.515], [-1.25, 4.865, 15.871], [0.546, 6.856, 17.429], [-2.888, 9.786, 17.537], [4.05, 3.945, 17.395], [5.026, 8.374, 17.519], [7.505, 0.886, 17.35], [8.33, 5.443, 17.537], [-0.21, 2.363, 17.397], [-2.001, 7.389, 19.831], [0.59, -0.09, 19.831], [1.453, 4.398, 19.831], [2.317, 8.885, 19.831], [4.908, 1.406, 19.831], [5.771, 5.893, 19.831], [9.226, 2.902, 19.831], [-0.274, 9.383, 21.444], [2.317, 1.904, 21.444], [3.181, 6.392, 21.444], [10.089, 0.409, 21.444], [6.635, 3.4, 21.444], [7.498, 7.888, 21.444], [-1.137, 4.896, 21.444], [0.59, 6.89, 23.842], [-2.864, 9.882, 23.842], [4.044, 3.899, 23.842], [4.908, 8.386, 23.842], [7.498, 0.907, 23.842], [8.362, 5.395, 23.842], [-0.274, 2.403, 23.842], [-2.001, 7.389, 25.455], [0.59, -0.09, 25.455], [1.453, 4.398, 25.455], [2.317, 8.885, 25.455], [4.908, 1.406, 25.455], [5.771, 5.893, 25.455], [9.226, 2.902, 25.455]]}, "structure_relaxed_by_DFT": {"cell_angstrom": [[12.09, 0.0, 0.0], [-6.045, 10.47, 0.0], [0.0, 0.0, 30.955]], "elements": ["Ti", "Ti", "Ti", "Ti", "Ti", "Ti", "Ti", "Ti", "Ti", "Ti", "Ti", "Ti", "Ti", "Ti", "Ti", "Ti", "B", "B", "B", "B", "B", "B", "B", "B", "B", "B", "B", "B", "B", "B", "B", "B", "B", "B", "B", "B", "B", "B", "B", "B", "B", "B", "B", "B", "B", "B", "B", "B", "Ti", "Ti", "Ti", "Ti", "Ti", "Ti", "Ti", "Ti", "Ti", "Ti", "Ti", "Ti", "Ti", "Ti", "Ti", "Ti", "B", "B", "B", "B", "B", "B", "B", "B", "B", "B", "B", "B", "B", "B", "B", "B", "B", "B", "B", "B", "B", "B", "B", "B", "B", "B", "B", "B", "B", "B", "B", "B", "Ti", "Ti", "Ti", "Ti", "Ti", "Ti", "Ti", "Ti", "Ti", "Ti", "Ti", "Ti", "Ti", "Ti", "Ti", "Ti", "B", "B", "B", "B", "B", "B", "B", "B", "B", "B", "B", "B", "B", "B", "B", "B", "B", "B", "B", "B", "B", "B", "B", "B", "B", "B", "B", "B", "B", "B", "B", "B", "Bi", "Bi", "Bi", "Bi", "Bi", "Bi", "Bi", "Bi", "Bi", "Bi", "Bi", "Bi", "Bi", "Bi", "Bi", "Bi", "Bi", "Bi", "Bi", "Bi", "Bi", "Bi", "Bi", "Bi", "Bi", "Bi", "Bi", "Bi", "Bi", "Bi", "Bi", "Bi", "Bi", "Bi", "Bi", "Bi", "Bi", "Bi", "Bi", "Bi", "Bi", "Bi"], "positions_angstrom": [[0.0, 0.0, 5.5], [-1.511, 2.618, 5.5], [-3.022, 5.235, 5.5], [-4.534, 7.853, 5.5], [3.023, 0.0, 5.5], [1.512, 2.618, 5.5], [0.0, 5.235, 5.5], [-1.511, 7.853, 5.5], [6.045, 0.0, 5.5], [4.534, 2.618, 5.5], [3.023, 5.235, 5.5], [1.512, 7.853, 5.5], [9.068, 0.0, 5.5], [7.557, 2.618, 5.5], [6.045, 5.235, 5.5], [4.534, 7.853, 5.5], [0.0, 1.745, 7.03], [-1.511, 4.363, 7.03], [-3.022, 6.98, 7.03], [-4.534, 9.598, 7.03], [3.023, 1.745, 7.03], [1.511, 4.363, 7.03], [0.0, 6.98, 7.03], [-1.511, 9.598, 7.03], [6.045, 1.745, 7.03], [4.534, 4.363, 7.03], [3.023, 6.98, 7.03], [1.511, 9.598, 7.03], [9.068, 1.745, 7.03], [7.556, 4.363, 7.03], [6.045, 6.98, 7.03], [4.534, 9.598, 7.03], [1.511, 0.873, 7.03], [0.0, 3.49, 7.03], [-1.511, 6.108, 7.03], [-3.022, 8.725, 7.03], [4.534, 0.873, 7.03], [3.023, 3.49, 7.03], [1.511, 6.108, 7.03], [0.0, 8.725, 7.03], [7.556, 0.873, 7.03], [6.045, 3.49, 7.03], [4.534, 6.108, 7.03], [3.023, 8.725, 7.03], [10.579, 0.873, 7.03], [9.068, 3.49, 7.03], [7.556, 6.108, 7.03], [6.045, 8.725, 7.03], [0.0, 0.0, 8.648], [-1.511, 2.618, 8.648], [-3.022, 5.235, 8.648], [-4.534, 7.853, 8.648], [3.022, 0.0, 8.648], [1.511, 2.618, 8.648], [0.0, 5.235, 8.648], [-1.511, 7.853, 8.648], [6.045, 0.0, 8.648], [4.534, 2.618, 8.648], [3.022, 5.235, 8.648], [1.511, 7.853, 8.648], [9.068, 0.0, 8.648], [7.556, 2.618, 8.648], [6.045, 5.235, 8.648], [4.534, 7.853, 8.648], [-0.0, 1.746, 10.26], [-1.511, 4.364, 10.263], [-3.021, 6.981, 10.258], [-4.533, 9.6, 10.258], [3.022, 1.746, 10.263], [1.512, 4.364, 10.259], [0.001, 6.982, 10.26], [-1.512, 9.601, 10.262], [6.045, 1.746, 10.262], [4.534, 4.363, 10.26], [3.023, 6.981, 10.263], [1.512, 9.598, 10.262], [9.068, 1.746, 10.262], [7.558, 4.364, 10.262], [6.044, 6.981, 10.258], [4.533, 9.597, 10.262], [1.511, 0.873, 10.262], [-0.0, 3.491, 10.261], [-1.51, 6.109, 10.263], [-3.021, 8.728, 10.257], [4.534, 0.874, 10.262], [3.023, 3.491, 10.261], [1.512, 6.109, 10.262], [0.0, 8.727, 10.262], [7.557, 0.874, 10.257], [6.046, 3.491, 10.262], [4.534, 6.108, 10.263], [3.022, 8.725, 10.262], [10.579, 0.873, 10.262], [9.069, 3.491, 10.263], [7.557, 6.107, 10.257], [6.044, 8.726, 10.257], [-0.009, 0.003, 11.883], [-1.509, 2.618, 11.896], [-3.009, 5.239, 11.899], [-4.534, 7.854, 11.851], [3.016, 0.013, 11.901], [1.517, 2.622, 11.879], [0.0, 5.232, 11.881], [-1.504, 7.863, 11.884], [6.05, -0.002, 11.881], [4.535, 2.624, 11.895], [3.019, 5.24, 11.882], [1.51, 7.853, 11.896], [9.069, 0.008, 11.879], [7.551, 2.618, 11.882], [6.05, 5.228, 11.884], [4.529, 7.843, 11.901], [0.01, 1.754, 13.416], [-1.507, 4.351, 13.454], [-3.022, 6.994, 13.409], [-4.543, 9.595, 13.406], [3.034, 1.758, 13.455], [1.512, 4.364, 13.418], [0.001, 6.972, 13.416], [-1.52, 9.613, 13.432], [6.045, 1.73, 13.427], [4.525, 4.372, 13.417], [3.01, 6.986, 13.463], [1.527, 9.609, 13.427], [9.053, 1.756, 13.43], [7.574, 4.368, 13.429], [6.055, 6.976, 13.408], [4.528, 9.586, 13.426], [1.49, 0.874, 13.438], [0.02, 3.483, 13.422], [-1.501, 6.131, 13.44], [-3.031, 8.728, 13.407], [4.546, 0.874, 13.432], [3.021, 3.514, 13.424], [1.493, 6.098, 13.426], [0.015, 8.722, 13.44], [7.557, 0.874, 13.412], [6.035, 3.484, 13.44], [4.547, 6.091, 13.438], [3.019, 8.74, 13.433], [10.579, 0.888, 13.438], [9.061, 3.484, 13.432], [7.563, 6.117, 13.406], [6.048, 8.72, 13.406], [-0.377, 9.395, 15.816], [2.319, 1.787, 15.828], [3.302, 6.44, 15.839], [10.144, 0.299, 15.818], [6.718, 3.485, 15.826], [7.527, 7.872, 15.602], [-1.204, 4.934, 15.831], [0.637, 6.94, 17.362], [-2.961, 9.834, 17.512], [4.09, 3.844, 17.375], [5.036, 8.315, 17.512], [7.503, 0.906, 17.333], [8.401, 5.5, 17.514], [-0.327, 2.372, 17.39], [-1.997, 7.386, 19.759], [0.594, -0.093, 19.759], [1.457, 4.394, 19.759], [2.321, 8.881, 19.759], [4.912, 1.402, 19.759], [5.775, 5.89, 19.759], [9.23, 2.898, 19.759], [-0.27, 9.38, 21.372], [2.321, 1.901, 21.372], [3.184, 6.388, 21.372], [10.093, 0.405, 21.372], [6.639, 3.397, 21.372], [7.502, 7.884, 21.372], [-1.133, 4.893, 21.372], [0.594, 6.887, 23.77], [-2.861, 9.878, 23.77], [4.048, 3.895, 23.77], [4.912, 8.383, 23.77], [7.502, 0.904, 23.77], [8.366, 5.391, 23.77], [-0.27, 2.4, 23.77], [-1.997, 7.386, 25.383], [0.594, -0.093, 25.383], [1.457, 4.394, 25.383], [2.321, 8.881, 25.383], [4.912, 1.402, 25.383], [5.775, 5.89, 25.383], [9.23, 2.898, 25.383]]}, "work_of_adhesion_is_capped": "The calculated work to part is larger than the metal's own work of cohesion, so the work of adhesion is the latter. The work to part is the interface's, and a margin of under about 0.1 J/m² doesn't settle which would break first.", "run_times": ["search of a film's placings with PET-MAD (186 atoms): 74 s on 16 vCPUs (Intel Xeon).", "r²SCAN+rVV10 relaxation of a slab, 5 runs (42 to 186 atoms): 62 to 600 s each on 16 vCPUs (AMD EPYC)."]}